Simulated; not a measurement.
{"formula": "Li", "space_group": "R-3m", "property": "electric field gradients and quadrupole couplings", "method": {"name": "r²SCAN", "program": "dft", "known_error": "In our tests on 74 crystals, 83 quadrupole couplings of various elements lay typically 10% from the measured ones, and within 25% four times in five, though small ones can be far off."}, "notes": ["The gradients are for atoms at rest. Vzz is the tensor's principal value of largest size. A site's number counts its element's sites in the structure's order."], "values": {"sites": {"Li1": {"Vzz_1e21_V_per_m2": 0.0}, "Li2": {"Vzz_1e21_V_per_m2": 0.0}}}, "structure": {"cell": {"a": 3.101, "c": 22.677}, "sites": [["Li", "3a", 0, 0, 0], ["Li", "6c", 0, 0, 0.2222]], "relaxed_in": "r²SCAN", "starting_structure": "a measured one from the Crystallography Open Database"}, "ground_state": {"method": "r²SCAN", "program": "dft", "energy_above_hull_meV_per_atom": 0, "magnetic_order": "none"}, "notes_on_the_results": {"notes": ["At Li1 and Li2, Vzz is under 0.005 in size, and is counted as zero."]}, "run_times": {"this_property": ["r²SCAN single point with electric field gradients (3 atoms, 21,296 k-points): 6 s on 16 vCPUs (AMD EPYC).", "r²SCAN single point with electric field gradients (3 atoms, 8,000 k-points): 11 s on 4 vCPUs (AMD EPYC).", "Together these used 2.3 vCPU-minutes."]}}